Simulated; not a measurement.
{"formula": "CdIn2S4", "space_group": "Fd-3m", "property": "relaxed structure and ground state", "method": {"name": "PBE", "program": "VASP 6.6.1", "in_general": "The crystal is relaxed with density functional theory in VASP, a plane-wave PAW code, using PBE, a GGA functional, with spin. DFT starts from a learned potential's guess (PET-MAD or PET-OMat) where that lies near the starting structure, and from the starting structure too where the guess goes far. A few collinear magnetic orders are tried wherever a moment survives, and the relaxation keeps the starting symmetry unless such an order lowers it. All this is at 0 K, for perfectly ordered crystals, without zero-point energy, spin–orbit coupling, a Hubbard U or long-range dispersion forces. VASP gives the energies, forces and stresses, and our own optimiser moves the atoms and the cell, with the stress corrected for the finite cutoff.", "caveats": ["It is calculated as a normal spinel, with all the Cd on the tetrahedral sites. Real samples can be partly inverted."]}, "structure": {"origin_choice": 2, "cell": {"a": 11.015}, "sites": [["Cd", "8a", 0.125, 0.125, 0.125], ["In", "16d", 0.5, 0.5, 0.5], ["S", "32e", 0.2597, 0.2597, 0.2597]], "relaxed_in": "PBE", "starting_structure": "a measured one from the Crystallography Open Database", "before_relaxation": {"space_group": "Fd-3m", "origin_choice": 2, "cell": {"a": 10.797}, "sites": [["Cd", "8a", 0.125, 0.125, 0.125], ["In", "16d", 0.5, 0.5, 0.5], ["S", "32e", 0.261, 0.261, 0.261]]}}, "values": {"volume_Å3_per_atom": 23.86, "density_g_per_cm3": 4.67, "formation_energy_eV_per_atom": -0.607, "band_gap_eV": 1.04, "least_direct_gap_eV": 1.14, "magnetic_order": "none"}, "measured": ["Measured at an unlisted temperature: a = 10.797 Å (Hahn and Klingler, Zeitschrift für anorganische und allgemeine Chemie, 1950; COD 9012323). The relaxed volume is 6.2% larger. In the measured cell, the relaxed fractional coordinates put every atom within 0.03 Å of its measured place."], "notes_on_the_results": {"notes": ["Relaxed CdIn₂S₄: space group Fd-3m, 14 atoms in the primitive cell, 23.86 Å³ per atom, 4.67 g/cm³", "Neighbours: Cd has 4 S at 2.57 Å [CdS₄ tetrahedron]. In has 6 S at 2.65 Å [InS₆ octahedron, angles 85 to 95°]. S has 1 Cd at 2.57 Å and 3 In at 2.65 Å. The shortest In–In distance is 3.89 Å.", "Formation energy: −0.607 eV per atom, from hcp Cd (space group P6_3/mmc), tetragonal In (space group I4/mmm) and orthorhombic S₈ (space group Fddd).", "Magnetism: no moments survive from a start with parallel spins.", "Band gap (PBE): 1.04 eV, indirect, from a point near k = (0.6, 0.6, 0) to Γ. The least direct gap is 1.14 eV, at Γ. Here k is in the reciprocal axes of the conventional cell."]}, "run_times": {"this_calculation": ["VASP, PBE single point, 2 runs (14 atoms): 45 s (16 k-points, spin-polarised, light settings) and 45 s (4×4×4 k-mesh) on 16 vCPUs.", "The learned potential PET-OMat, finite-difference Hessian to precondition DFT's relaxation (14 atoms): 10 s on 4 vCPUs (AMD EPYC).", "VASP, PBE relaxation (14 atoms, 16 k-points, 3 steps): 61 s on 16 vCPUs (AMD EPYC).", "VASP, PBE single point with band energies (14 atoms, 3×3×3 k-mesh, bands at 30 k-points): 2.0 min on 16 vCPUs (Intel Xeon).", "Together these used 73 vCPU-minutes."]}}